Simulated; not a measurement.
{"formula": "Ta2Ni3Si", "space_group": "P6_3/mmc", "property": "plasma frequency and Fermi velocity", "method": {"name": "r²SCAN", "program": "The DFT code and BoltzTraP2 26.3.1", "known_error": "In our tests on 28 metals, its plasma frequencies missed the measured ones by 13% in the median and were mostly too high, most of all in the magnets Fe and FeSn, at 1.7 and 2.6 times the measured."}, "notes": ["BoltzTraP2 interpolated the bands from 675 irreducible k-points. The sums over the Fermi surface are at 300 K, without spin–orbit coupling. The plasma frequency is Drude's, unscreened. All electrons are taken to have one mean free path λ, which isn't calculated. Correlations that make electrons heavier are left out.", "These are the figures of the magnetic order that is given, and can change much with that order.", "The remaining notes are on the crystal's structure and ground state.", "r²SCAN can give a metal moments that are too large, or that the real one lacks, and can choose the wrong order."], "values": {"plasma_frequency_eV": 3.34, "rms_fermi_velocity_1e5_m_per_s": 3.06, "resistivity_times_mean_free_path_1e-16_ohm_m2": 14.5, "lowest_plasma_frequency_eV": 2.81, "highest_plasma_frequency_eV": 4.2, "resistivity_times_mean_free_path_along_best_axis_1e-16_ohm_m2": 9.51, "resistivity_times_mean_free_path_along_worst_axis_1e-16_ohm_m2": 19.7, "spin_polarisation_of_current_percent": 13}, "structure": {"cell": {"a": 4.832, "c": 7.614}, "sites": [["Ta", "4f", "1/3", "2/3", 0.0623], ["Ni", "6h", 0.8313, 0.6626, 0.25], ["Si", "2a", 0, 0, 0]], "relaxed_in": "r²SCAN", "starting_structure": "a calculated one from the Materials Project"}, "ground_state": {"method": "r²SCAN", "program": "dft", "energy_above_hull_meV_per_atom": 19, "magnetic_order": "ferromagnetic"}, "notes_on_the_results": {"notes": ["The plasma frequency is 2.81 eV in the ab plane and 4.20 along c, with a root mean square of 3.34.", "The resistivity times λ is 19.7 × 10⁻¹⁶ Ω m² in the ab plane and 9.51 along c, with a harmonic mean of 14.5.", "The mean plasma frequency is 2.51 eV for the majority spin and 2.20 eV for the minority spin, which add in squares. In these sums the two spins have 0.30 and 0.29 states per eV and atom, with root-mean-square velocities of 3.22 and 2.89 × 10⁵ m/s. With one relaxation time, the current's spin polarisation is 13%, in favour of the majority spin."]}, "run_times": {"this_property": ["r²SCAN single point with band energies, 8 runs (12 atoms, 800 k-points, spin-polarised): from 17 s (bands at 56 k-points) to 52 s (bands at 320 k-points) on 16 vCPUs, summing to 4.3 min.", "BoltzTraP2, band interpolation and Boltzmann transport, 4 runs (12 atoms, 15 bands): from 6 s (120 irreducible k-points) to 9 s (675 irreducible k-points) on 4 vCPUs (AMD EPYC), summing to 28 s.", "Together these used 70 vCPU-minutes."]}}